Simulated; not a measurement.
{"formula": "VNi4Ga", "space_group": "C2/m", "property": "orbital make-up of the electronic states", "method": {"name": "r²SCAN, with Löwdin's projections of the states", "program": "our DFT code", "known_error": "In our tests on 61 crystals, our DFT code and VASP agreed within 0.05 eV on a centre and 1 point on a share nine times in ten, but another choice of orbitals often changes a share by 10 to 60% of itself, and typically moves a centre by 0.1 eV, or by 0.3 for an early metal's d and 0.7 for a metal's p."}, "notes": ["Our DFT code projects the states on free atoms' orbitals, made orthogonal by Löwdin's method, and our own script averages over energy, so counts and shares are approximate.", "A shell's centre is the mean energy of the middle 80% of its filled states, over all its element's atoms, and its marks are the means around their 10% and 90% points. Its count includes its share of the bonds, so a formally empty shell has one too.", "Energies are from the Fermi level, and states are counted down to −12 eV, or −17 for V 3d, Ga 4s and Ga 4p. A shell may have gaps between its marks, so its centre is a mean and needn't be a level. Weight in a distant band can pull a mark far out, and the centre too.", "Densities of states are of both spins, and are converged to about 5%, except beside narrow peaks and in dips. Those at the Fermi level are averaged over about 0.1 eV, so beside a steep edge they take in its tail.", "The rest of the states lies in shells that aren't named, such as most elements' outer s, or in no orbital, as between the atoms. Most metals' empty p shells aren't projected on, so their neighbours' counts and shares take in part of that weight."], "structure": {"cell": {"a": 8.09, "b": 3.383, "c": 5.216, "beta": 108.4}, "sites": [["V", "2a", 0, 0, 0], ["Ni", "4i", 0.3328, 0, 0.1574], ["Ni", "4i", 0.3381, 0, 0.673], ["Ga", "2c", 0, 0, 0.5]], "relaxed_in": "r²SCAN", "starting_structure": "a calculated one from the Alexandria database"}, "values": {"filled_shells": {"V 3d": {"electrons_per_atom": 3.9, "centre_eV": -2.53, "lower_mark_eV": -4.6, "upper_mark_eV": -0.5}, "Ni 3d": {"electrons_per_atom": 8.8, "centre_eV": -2.14, "lower_mark_eV": -3.9, "upper_mark_eV": -0.7}, "Ga 4s": {"electrons_per_atom": 1.3, "centre_eV": -7.77, "lower_mark_eV": -9.8, "upper_mark_eV": -3.6}, "Ga 4p": {"electrons_per_atom": 2.7, "centre_eV": -4.12, "lower_mark_eV": -6.9, "upper_mark_eV": -1.3}}, "states_at_the_fermi_level_per_eV_per_atom": 0.63, "mean_states_per_eV_per_atom_in_ranges_from_the_fermi_level": {"−1.5 to 0 eV": 1.48, "−0.3 to 0 eV": 0.65, "0 to 0.3 eV": 0.67, "0 to 1.5 eV": 0.82}, "shares_at_the_fermi_level_percent": {"Ni 3d": 56, "V 3d": 24, "Ga 4p": 5, "Ga 4s": 2, "the rest": 13}, "states_at_the_fermi_level_per_eV_per_atom_of_its_element": {"V 3d": 0.9, "Ni 3d": 0.53, "Ga 4s": 0.086, "Ga 4p": 0.18}}, "ground_state": {"method": "r²SCAN", "program": "our DFT code", "energy_above_hull_meV_per_atom": 47, "magnetic_order": "none"}, "notes_on_the_results": {"notes": ["Within 1.5 eV of the Fermi level the density of states, per eV and atom and averaged over about 0.1 eV, is highest (2.42) at −0.85 eV. Within 1.5 eV of the Fermi level it is lowest (0.62) at +0.05 eV."]}, "run_times": {"this_property": ["Our DFT code, r²SCAN single point with density of states (6 atoms, 847 k-points, 5,733-point k-mesh for the density of states): 43 s on 16 vCPUs (AMD EPYC)."]}}